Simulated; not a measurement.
{"formula": "CeRh3", "space_group": "Pm-3m", "property": "relaxed structure and ground state", "method": {"name": "PBEsol", "program": "VASP 6.6.1", "in_general": "The crystal is relaxed with density functional theory in VASP, a plane-wave PAW code, using PBEsol, a GGA functional, with spin. DFT starts from a learned potential's guess (PET-MAD or PET-OMat) where that lies near the starting structure, and from the starting structure too where the guess goes far. A few collinear magnetic orders are tried wherever a moment survives, and the relaxation keeps the starting symmetry unless such an order lowers it. All this is at 0 K, for perfectly ordered crystals, without zero-point energy, spin–orbit coupling, a Hubbard U or long-range dispersion forces. VASP gives the energies, forces and stresses, and our own optimiser moves the atoms and the cell, with the stress corrected for the finite cutoff."}, "notes": ["Ce's 4f electrons are in the valence. Functionals often place such levels poorly, and we haven't tested PBEsol on them."], "structure": {"cell": {"a": 3.999}, "sites": [["Ce", "1a", 0, 0, 0], ["Rh", "3c", 0, 0.5, 0.5]], "relaxed_in": "PBEsol", "starting_structure": "a measured one from the Crystallography Open Database", "before_relaxation": {"space_group": "Pm-3m", "cell": {"a": 4.023}, "sites": [["Ce", "1a", 0, 0, 0], ["Rh", "3c", 0, 0.5, 0.5]]}}, "values": {"volume_Å3_per_atom": 15.99, "density_g_per_cm3": 11.65, "formation_energy_eV_per_atom": -0.586, "band_gap_eV": 0.0, "magnetic_order": "none"}, "measured": ["Measured at an unlisted temperature: a = 4.023 Å (Harris et al., Journal of the Less-Common Metals 29, 299, 1972; COD 1524497). The relaxed volume is 1.8% smaller."], "notes_on_the_results": {"notes": ["Relaxed CeRh₃: space group Pm-3m, 4 atoms in the primitive cell, 15.99 Å³ per atom, 11.65 g/cm³", "Neighbours: Ce has 12 Rh at 2.83 Å [cuboctahedron]. Rh has 4 Ce at 2.83 Å and 8 Rh at 2.83 Å [cuboctahedron]. The shortest Ce–Ce distance is 4.00 Å.", "Formation energy: −0.586 eV per atom, from fcc Ce (space group Fm-3m) and fcc Rh (space group Fm-3m).", "Magnetism: no moments. No lower state came from starting with parallel spins.", "Band gap (PBEsol): none, so it is a metal. The density of states at the Fermi level, averaged over about 0.1 eV, is 0.80 per eV per atom."]}, "run_times": {"this_calculation": ["VASP, PBEsol single point, 3 runs (4 atoms, light settings): from 24 s (500 k-points) to 79 s (500 k-points, spin-polarised) on 16 vCPUs, summing to 2.2 min.", "The learned potential PET-OMat, finite-difference Hessian to precondition DFT's relaxation, 2 runs (4 atoms): 9 s each on 4 vCPUs (AMD EPYC).", "VASP, PBEsol relaxation, 2 runs (4 atoms): 52 s (500 k-points, 2 steps) and 94 s (13×13×13 k-mesh, 3 steps) on 16 vCPUs (AMD EPYC).", "VASP, PBEsol single point with band energies (4 atoms, 686 k-points, bands at 100 k-points): 40 s on 16 vCPUs (AMD EPYC).", "Together these used 86 vCPU-minutes."]}}